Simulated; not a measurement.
{"formula": "Zn3Fe3(AsO4)4", "space_group": "P2_1/c", "property": "effective masses", "method": {"name": "r²SCAN+U without spin–orbit coupling or phonons, as the bare bands' conductivity masses, averaged over each edge's carriers at 300 K", "program": "The DFT code and BoltzTraP2 26.3.1"}, "notes": ["A carrier's mass is the harmonic mean over directions.", "The distance to the next band is the least at one k-point, among the states within 0.1 eV of the edge.", "The moments are held in their order, which a real crystal may have lost at 300 K. Another order, even of nearly the same energy, can halve or double a heavy mass.", "Values are capped at 50 mₑ. A heavier mass is only rough, and the interpolation's noise can make it far too light.", "These masses can depend strongly on the U, and with the same U two codes differed by a quarter in one of our tests. Real carriers in such a crystal may hop as small polarons, which are left out.", "Coordinates of k are in the reciprocal axes of the conventional cell.", "The remaining notes are on the crystal's structure and ground state.", "In our tests on oxides, the gap in r²SCAN with a U missed measured ones by 0.5 eV on average, and was about as often too wide as too narrow.", "r²SCAN+U can choose the wrong magnetic order, or give one to a crystal that really has none."], "caution": "Some of these results are doubtful; see the notes after them.", "values": {"electron_mass_mₑ": 0.39, "electron_masses_by_direction_mₑ": {"at 8° from the normal to the ab plane": 0.38, "along b": 0.4, "at 8° from a": 0.41}, "electron_density_of_states_mass_mₑ": 0.39, "effective_density_of_conduction_states_at_300_K_per_cm3": 6.1e+18, "conduction_bottom_at": "Γ", "distance_to_the_next_conduction_band_of_its_spin_eV": 0.78, "hole_mass_mₑ": "over 50", "hole_masses_by_direction_mₑ": {"along b": 28, "along a": "over 50", "normal to the ab plane": "over 50"}, "hole_density_of_states_mass_mₑ": 13, "effective_density_of_valence_states_at_300_K_per_cm3": 1.2e+21, "valence_top_at": "zone-boundary point k = (0, 0.5, 0)", "distance_to_the_next_valence_band_of_its_spin_eV": 0.0}, "structure": {"cell": {"a": 8.365, "b": 5.245, "c": 15.768, "beta": 109.29}, "sites": [["Zn", "2a", 0, 0, 0], ["Zn", "4e", 0.288, 0.0864, 0.277], ["Fe", "2d", 0.5, 0, 0.5], ["Fe", "4e", 0.2135, 0.5368, 0.377], ["As", "4e", 0.0351, -0.0003, 0.6454], ["As", "4e", 0.4164, 0.523, 0.606], ["O", "4e", 0.0022, 0.6839, 0.6234], ["O", "4e", 0.0869, 0.1776, 0.5717], ["O", "4e", 0.1523, 0.5982, 0.8412], ["O", "4e", 0.1874, 0.0662, 0.7461], ["O", "4e", 0.2501, 0.5906, 0.5139], ["O", "4e", 0.3874, 0.5861, 0.7028], ["O", "4e", 0.4261, 0.2378, 0.898], ["O", "4e", 0.5154, 0.2469, 0.5997]], "relaxed_in": "r²SCAN+U (U = 2.5 eV on Fe)", "starting_structure": "a calculated one from the Materials Project"}, "ground_state": {"method": "r²SCAN+U", "program": "dft", "energy_above_hull_meV_per_atom": 48, "magnetic_order": "antiferromagnetic", "kind_of_order_is_decided_in_this_method": false}, "notes_on_the_results": {"notes": ["Holes, whose edge lies at the zone-boundary point k = (0, 0.5, 0): 27.9 mₑ along b, 83 along a and 3700 normal to the ab plane, with a harmonic mean of 62. Their density-of-states mass, with all bands and valleys, is 13.5 mₑ. At the edge's own wavevector, the next band of its spin lies 0.07 eV lower. Among the states within 0.1 eV of the edge, that vertical distance falls to zero.", "The remaining notes are on the crystal's structure and ground state.", "The magnetic order is undecided, since the lowest states are too close to rank with confidence."], "on_the_method": {"known_error": "We have no test on magnets or on bands as narrow as its holes', whose masses depend strongly on the functional and the U, and whose real carriers often hop as small polarons."}}, "run_times": {"this_property": ["r²SCAN+U single point with band energies, 6 runs (52 atoms, 72 k-points, spin-polarised): from 1.8 min (bands at 42 k-points) to 7.9 min (bands at 320 k-points) on 16 vCPUs (AMD EPYC), summing to 27 min.", "BoltzTraP2, band interpolation and Boltzmann transport (52 atoms, 8 bands, 501 irreducible k-points): 20 s on 4 vCPUs (AMD EPYC).", "Together these used 7.3 vCPU-hours."]}}